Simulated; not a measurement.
{"formula": "C15H11NO2S", "space_group": "P-1", "property": "effective masses", "method": {"name": "r²SCAN+rVV10 without spin–orbit coupling or phonons, as the bare bands' conductivity masses, averaged over each edge's carriers at 300 K", "program": "The DFT code and BoltzTraP2 26.3.1"}, "notes": ["A carrier's mass is the harmonic mean over directions.", "The distance to the next band is the least at one k-point, among the states within 0.1 eV of the edge.", "A density-of-states mass gives the effective density of states at 300 K, and can lie under the conductivity mass where a band isn't parabolic.", "Values are capped at 50 mₑ. A heavier mass is only rough, and the interpolation's noise can make it far too light.", "Coordinates of k are in the reciprocal axes of the conventional cell.", "The remaining notes are on the crystal's structure and ground state.", "In a crystal of molecules, the gap in r²SCAN+rVV10 was typically 35 to 45% narrower than by G₀W₀ in our tests."], "values": {"electron_mass_mₑ": 9.2, "electron_masses_by_direction_mₑ": {"at 8° from [1−10]": 4.6, "at 17° from [110]": 9.3, "normal to the ab plane": "over 50"}, "electron_density_of_states_mass_mₑ": 8.5, "effective_density_of_conduction_states_at_300_K_per_cm3": 6.2e+20, "conduction_bottom_at": "zone-boundary point k = (0.5, −0.5, 0.5)", "distance_to_the_next_conduction_band_eV": 0.14, "hole_mass_mₑ": 12, "hole_masses_by_direction_mₑ": {"at 2° from a": 4.5, "at 6° from [01−1]": 43, "at 23° from [011]": "over 50"}, "hole_density_of_states_mass_mₑ": 10, "effective_density_of_valence_states_at_300_K_per_cm3": 8.4e+20, "valence_top_at": "Γ", "distance_to_the_next_valence_band_eV": 0.08}, "structure": {"cell": {"a": 6.931, "b": 8.091, "c": 11.463, "alpha": 103.42, "beta": 100.42, "gamma": 99.89}, "sites": [["C", "2i", 0.0584, 0.2834, 0.4919], ["C", "2i", 0.0773, 0.0847, 0.2631], ["C", "2i", 0.0911, 0.9528, 0.6897], ["C", "2i", 0.1035, 0.8544, 0.5749], ["C", "2i", 0.1402, 0.5975, 0.8412], ["C", "2i", 0.1427, 0.4389, 0.8695], ["C", "2i", 0.2266, 0.3241, 0.4456], ["C", "2i", 0.2359, 0.2251, 0.3304], ["C", "2i", 0.2271, 0.7559, 0.9299], ["C", "2i", 0.2348, 0.4462, 0.9887], ["C", "2i", 0.2643, 0.3032, 0.0452], ["C", "2i", 0.2836, 0.8971, 0.5236], ["C", "2i", 0.3186, 0.762, 0.0502], ["C", "2i", 0.3205, 0.6045, 0.0773], ["C", "2i", 0.4058, 0.5686, 0.1946], ["H", "2i", 0.0527, 0.361, 0.5817], ["H", "2i", 0.0834, 0.0088, 0.1731], ["H", "2i", 0.0706, 0.5995, 0.7489], ["H", "2i", 0.076, 0.3151, 0.8012], ["H", "2i", 0.2161, 0.06, 0.7429], ["H", "2i", 0.223, 0.8766, 0.9056], ["H", "2i", 0.2453, 0.9529, 0.4465], ["H", "2i", 0.3499, 0.4315, 0.4996], ["H", "2i", 0.3379, 0.7808, 0.4877], ["H", "2i", 0.4053, 0.993, 0.5926], ["H", "2i", 0.3855, 0.8859, 0.1186], ["O", "2i", 0.2126, 0.1477, 0.9995], ["O", "2i", 0.4897, 0.67, 0.2932], ["N", "2i", 0.3689, 0.3846, 0.1687], ["S", "2i", 0.4515, 0.2745, 0.2709]], "relaxed_in": "r²SCAN+rVV10", "starting_structure": "a measured one from the Crystallography Open Database"}, "ground_state": {"method": "r²SCAN+rVV10", "program": "dft", "energy_above_hull_meV_per_atom": 209, "magnetic_order": "none"}, "notes_on_the_results": {"notes": ["Electrons, whose edge lies at the zone-boundary point k = (0.5, −0.5, 0.5): 4.64 mₑ at 8° from [1−10], 9.29 at 17° from [110] and 410 normal to the ab plane, with a harmonic mean of 9.21. Their density-of-states mass, with all bands and valleys, is 8.47 mₑ. At the edge's own wavevector, the next band lies 0.27 eV higher. Among the states within 0.1 eV of the edge, that vertical distance falls to about 0.14 eV.", "Holes, whose edge lies at Γ: 4.55 mₑ at 2° from a, 42.8 at 6° from [01−1] and 440 at 23° from [011], with a harmonic mean of 12.2. Their density-of-states mass, with all bands and valleys, is 10.4 mₑ. At the edge's own wavevector, the next band lies 0.15 eV lower. Among the states within 0.1 eV of the edge, that vertical distance falls to about 0.08 eV.", "The remaining notes are on the crystal's structure and ground state.", "Its volume ends 7% smaller than in the measured structure from which it began. The calculation leaves out thermal and zero-point expansion."], "on_the_method": {"known_error": "We have no test on crystals of molecules or on bands as narrow as its electrons' and holes', whose masses depend strongly on the functional, and whose real carriers often hop as small polarons."}}, "run_times": {"this_property": ["r²SCAN+rVV10 single point with band energies, 5 runs (60 atoms, 16 k-points): from 5 s (bands at 2 k-points) to 51 s (bands at 280 k-points) on 16 vCPUs, summing to 2.5 min.", "BoltzTraP2, band interpolation and Boltzmann transport (60 atoms, 6 bands, 293 irreducible k-points): 5 s on 4 vCPUs (Intel Xeon).", "Together these used 40 vCPU-minutes."]}}